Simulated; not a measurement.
{"formula": "DyNiSb", "space_group": "F-43m", "property": "relaxed structure and ground state", "method": {"name": "B3LYP", "program": "our DFT code", "in_general": "The crystal is relaxed with density functional theory in our DFT code, a plane-wave PAW code, using B3LYP, a hybrid functional that was fitted to molecules, with a fifth of exact exchange, with spin. DFT starts from a learned potential's guess (PET-MAD or PET-OMat) where that lies near the starting structure, and from the starting structure too where the guess goes far. A few collinear magnetic orders are tried wherever a moment survives, and the relaxation keeps the starting symmetry unless such an order lowers it. All this is at 0 K, for perfectly ordered crystals, without zero-point energy, spin–orbit coupling, a Hubbard U or long-range dispersion forces. Here r²SCAN relaxes each crystal first and searches its magnetic orders. B3LYP then relaxes it again on a coarser k-mesh, and its energy is corrected to the usual mesh by the change that r²SCAN shows between the two. In HSE06, where we tested it, that leaves an error of about 2 meV per atom in an insulator, and up to 20 in a metal. Where both functionals give a crystal no moments and a gap of over 0.15 eV, and r²SCAN shows that the coarser mesh displaces its structure, that is corrected in the same way.", "caveats": ["Holding 4f in the core can leave false steps in formation energy against La and Lu, which keep it in the valence. We haven't measured them in B3LYP. A frozen 4f shell overstates the lanthanides' contraction. In our r²SCAN tests against measured cells, insulators' volumes were typically 2% too large with Pr or Nd and 1 to 2% too small with Dy to Tm, against 0.5% too large with Y, La or Lu.", "Elemental Ni's magnetic order and energy are in doubt, since its d orbitals have several states. In our tests in HSE06, a ferromagnet of lower symmetry lay 0.05 eV per atom below the cubic one that was compared.", "Our PAW files hold the 4f electrons of Dy in the core, as those of a trivalent ion, so its 4f moments and levels are left out unless a method treats that shell by name."]}, "notes": ["Dy is calculated as trivalent, with its 4f electrons held in the core, so their moment and levels are left out. Its PAW file is pslibrary's, regenerated by Quantum ESPRESSO 7.5's atomic code with an added f projector that was set by agreement with VASP.", "Holding 4f in the core can leave false steps in formation energy against La and Lu, which keep it in the valence. We haven't measured them in B3LYP. A frozen 4f shell overstates the lanthanides' contraction. In our r²SCAN tests against measured cells, insulators' volumes were typically 2% too large with Pr or Nd and 1 to 2% too small with Dy to Tm, against 0.5% too large with Y, La or Lu.", "Elemental Ni's magnetic order and energy are in doubt, since its d orbitals have several states. In our tests in HSE06, a ferromagnet of lower symmetry lay 0.05 eV per atom below the cubic one that was compared."], "values": {"volume_Å3_per_atom": 21.84, "density_g_per_cm3": 8.69, "band_gap_eV": 0.89, "least_direct_gap_eV": 1.83, "magnetic_order_without_4f_moments": "none"}, "structure": {"cell": {"a": 6.399}, "sites": [["Dy", "4a", 0, 0, 0], ["Ni", "4c", 0.25, 0.25, 0.25], ["Sb", "4b", 0.5, 0.5, 0.5]], "relaxed_in": "B3LYP", "starting_structure": "a measured one from the Crystallography Open Database", "before_relaxation": {"space_group": "F-43m", "cell": {"a": 6.308}, "sites": [["Dy", "4a", 0, 0, 0], ["Ni", "4c", 0.25, 0.25, 0.25], ["Sb", "4b", 0.5, 0.5, 0.5]]}}, "measured": ["Measured at an unlisted temperature: a = 6.308 Å (Proc. Rare Earth Res. Conf., 11th 2, 642, 1974; COD 1524279). The relaxed volume is 4.4% larger."], "notes_on_the_results": {"notes": ["Relaxed DyNiSb: space group F-43m, 3 atoms in the primitive cell, 21.84 Å³ per atom, 8.69 g/cm³", "Neighbours: Dy has 4 Ni at 2.77 Å and 6 Sb at 3.20 Å. Ni has 4 Dy at 2.77 Å and 4 Sb at 2.77 Å. Sb has 4 Ni at 2.77 Å and 6 Dy at 3.20 Å.", "Elemental Sb couldn't be calculated in B3LYP, so there is no formation energy.", "Magnetism: no moments. Dy's 4f moment is left out, since its 4f electrons are held in the core. No lower state with moments came from a search in r²SCAN, or from a start with high spins in B3LYP.", "r²SCAN had relaxed the crystal to 20.93 Å³ per atom.", "Band gap (B3LYP): 0.89 eV, indirect, from Γ to X. The least direct gap is 1.83 eV, at a point near k = (0.13, 0.04, 0.01). On this structure r²SCAN's gap is 0.39 eV, and its least direct gap is 1.25 eV. Here k is in the reciprocal axes of the conventional cell."]}, "run_times": {"this_calculation": ["Our DFT code, r²SCAN single point, 5 runs (3 atoms): from 4 s (5×5×5 k-mesh, spin-polarised) to 5 s (5×5×5 k-mesh) on 4 vCPUs, summing to 22 s.", "Our DFT code, r²SCAN relaxation (3 atoms, 7×7×7 k-mesh, 4 steps): 4 s on 4 vCPUs (AMD EPYC).", "Our DFT code, B3LYP single point, 4 runs (3 atoms): from 5 s (6×6×6 k-mesh) to 18 s (5×5×5 k-mesh, spin-polarised) on 16 vCPUs (AMD EPYC), summing to 41 s.", "Our DFT code, B3LYP relaxation (3 atoms, 5×5×5 k-mesh, 4 steps): 88 s on 16 vCPUs (Intel Xeon).", "Our DFT code, r²SCAN single point with band energies, 3 runs (3 atoms, 7×7×7 k-mesh): from 3 s (bands at 11 k-points) to 6 s (bands at 72 k-points) on 4 vCPUs (Intel Xeon), summing to 13 s.", "Our DFT code, B3LYP single point with band energies (3 atoms, 6×6×6 k-mesh, bands at 1 k-point): 9 s on 16 vCPUs (AMD EPYC).", "Together these used 39 vCPU-minutes."]}}